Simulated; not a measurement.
{"formula": "BaZnP2O7", "space_group": "P-1", "property": "relaxed structure and ground state", "method": {"name": "PBE0", "program": "dft", "in_general": "The crystal is relaxed with density functional theory in a plane-wave PAW code, using PBE0, a hybrid functional with a quarter of exact exchange, with spin. DFT starts from a learned potential's guess (PET-MAD or PET-OMat) where that lies near the starting structure, and from the starting structure too where the guess goes far. A few collinear magnetic orders are tried wherever a moment survives, and the relaxation keeps the starting symmetry unless such an order lowers it. All this is at 0 K, for perfectly ordered crystals, without zero-point energy, spin–orbit coupling, a Hubbard U or long-range dispersion forces. Here r²SCAN relaxes each crystal first and searches its magnetic orders. PBE0 then relaxes it again on a coarser k-mesh, and its energy is corrected to the usual mesh by the change that r²SCAN shows between the two. In HSE06, where we tested it, that leaves an error of about 2 meV per atom in an insulator, and up to 20 in a metal. Where both functionals give a crystal no moments and a gap of over 0.15 eV, and r²SCAN shows that the coarser mesh displaces its structure, that is corrected in the same way."}, "values": {"volume_Å3_per_atom": 13.37, "density_g_per_cm3": 4.25, "formation_energy_eV_per_atom": -2.542, "band_gap_eV": 7.21, "least_direct_gap_eV": 7.21, "magnetic_order": "none"}, "structure": {"cell": {"a": 5.325, "b": 7.493, "c": 7.599, "alpha": 102.76, "beta": 93, "gamma": 94.16}, "sites": [["Ba", "2i", 0.1991, 0.2806, 0.4347], ["Zn", "2i", 0.1997, 0.11, 0.894], ["P", "2i", 0.3001, 0.7684, 0.2828], ["P", "2i", 0.2953, 0.6936, 0.8971], ["O", "2i", 0.0755, 0.886, 0.2958], ["O", "2i", 0.1152, 0.8478, 0.9037], ["O", "2i", 0.2115, 0.5316, 0.7489], ["O", "2i", 0.2696, 0.6326, 0.0855], ["O", "2i", 0.2962, 0.6514, 0.4203], ["O", "2i", 0.4308, 0.2308, 0.105], ["O", "2i", 0.4499, 0.1159, 0.7037]], "relaxed_in": "PBE0", "starting_structure": "a measured one from the Crystallography Open Database", "before_relaxation": {"space_group": "P-1", "cell": {"a": 5.316, "b": 7.309, "c": 7.579, "alpha": 102.68, "beta": 92.13, "gamma": 94.08}, "sites": [["Ba", "2i", 0.2067, 0.2754, 0.4304], ["Zn", "2i", 0.204, 0.1113, 0.8931], ["P", "2i", 0.2926, 0.7691, 0.2865], ["P", "2i", 0.2939, 0.6866, 0.9006], ["O", "2i", 0.0631, 0.8865, 0.2984], ["O", "2i", 0.1105, 0.8422, 0.9039], ["O", "2i", 0.219, 0.516, 0.7547], ["O", "2i", 0.2679, 0.6269, 0.0913], ["O", "2i", 0.2895, 0.652, 0.4279], ["O", "2i", 0.4336, 0.2314, 0.1021], ["O", "2i", 0.4628, 0.107, 0.7022]]}}, "measured": ["Measured at an unlisted temperature: a = 5.316 Å, b = 7.309 Å, c = 7.579 Å, α = 102.68°, β = 92.13° and γ = 94.08° (Zhurnal Neorganicheskoi Khimii 36, 847, 1991; COD 1535769). The relaxed volume is 2.8% larger. In the measured cell, the relaxed fractional coordinates put every atom within 0.14 Å of its measured place."], "notes_on_the_results": {"notes": ["Relaxed BaZnP₂O₇: space group P-1, 22 atoms in the primitive cell, 13.37 Å³ per atom, 4.25 g/cm³", "Neighbours: Ba has 10 O at 2.69 to 3.11 Å [1 more O at 3.61 Å]. Zn has 5 O (4 at 1.97 to 2.02 and 1 at 2.33 Å) [distorted ZnO₅ square pyramid]. P1 and P2 have 4 O at 1.49 to 1.61 Å. O1 has 1 P at 1.53 Å, 1 Zn at 2.01 Å (P–O–Zn 129°) and 2 Ba at 2.92 and 3.01 Å. O2 has 1 P at 1.55 Å, 2 Zn at 2.00 and 2.33 Å and 1 Ba at 2.93 Å. O3 has 1 P at 1.49 Å and 2 Ba at 2.69 and 3.11 Å. O4 has 2 P at 1.61 Å (126° apart). O5 has 1 P at 1.50 Å and 3 Ba (2 at 2.82 and 1 at 2.95 Å). O6 and O7 have 1 P at 1.52 to 1.53 Å, 1 Zn at 1.97 to 2.02 Å (P–O–Zn 127 to 129°) and 1 Ba at 2.81 to 2.92 Å. The shortest Zn–Zn distance is 3.30 Å, Ba–P 3.43 Å and Ba–Zn 3.82 Å.", "Formation energy: −2.542 eV per atom, from bcc Ba (space group Im-3m), hcp Zn (space group P6_3/mmc), black P (space group Cmce; measured enthalpies usually start from red P or else from white P, which lies higher) and O₂ molecules.", "Magnetism: no moments.", "r²SCAN had relaxed the crystal to 13.11 Å³ per atom.", "Band gap (PBE0): 7.21 eV, direct, at Γ. On this structure r²SCAN's gap is 5.21 eV, and direct."]}, "run_times": {"this_calculation": ["The learned potential PET-MAD, first guess at the structure, which DFT may not use (22 atoms): 26 s on 4 vCPUs (Intel Xeon).", "r²SCAN single point, 3 runs (22 atoms): from 10 s (36 k-points, spin-polarised) to 13 s (140 k-points) on 16 vCPUs (AMD EPYC), summing to 36 s.", "r²SCAN single point (22 atoms, 12 k-points): 6 s on 4 vCPUs (AMD EPYC).", "r²SCAN relaxation (22 atoms, 36 k-points, 7 steps): 12 s on 16 vCPUs (AMD EPYC).", "PBE0 relaxation (22 atoms, 12 k-points, 8 steps): 2.3 min on 16 vCPUs (AMD EPYC).", "r²SCAN single point with band energies (22 atoms, 36 k-points, bands at 100 k-points): 14 s on 16 vCPUs (AMD EPYC).", "r²SCAN single point with band energies (22 atoms, 36 k-points, bands at 7 k-points): 8 s on 4 vCPUs (AMD EPYC).", "PBE0 single point with band energies (22 atoms, 24 k-points, bands at 1 k-point): 90 s on 16 vCPUs (AMD EPYC).", "Together these used 80 vCPU-minutes."]}}